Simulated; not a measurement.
{"formula": "Sc6Ni16Ge7", "space_group": "Fm-3m", "property": "a calculation that gave no result", "of": {"calculation": "magnetocrystalline anisotropy", "settings": {"functional": "r2SCAN", "self-consistent": false}}, "method": {"name": "magnetocrystalline anisotropy, for the crystal as relaxed in r²SCAN", "program": "dft"}, "caution": "The crystal's structure or ground state is in some doubt; see the notes after the results.", "structure": {"cell": {"a": 11.553}, "sites": [["Sc", "24e", 0.2869, 0, 0], ["Ni", "32f", 0.12, 0.12, 0.12], ["Ni", "32f", 0.3306, 0.3306, 0.3306], ["Ge", "4a", 0, 0, 0], ["Ge", "24d", 0, 0.25, 0.25]], "relaxed_in": "r²SCAN", "starting_structure": "a calculated one from the Materials Project"}, "ground_state": {"method": "r²SCAN", "program": "dft", "energy_above_hull_meV_per_atom": 0, "magnetic_order": "ferromagnetic", "kind_of_order_is_decided_in_this_method": false}, "notes_on_the_results": {"notes": ["No orbital moments are given, since the spins' response to spin–orbit coupling could not be solved. By its cubic symmetry the crystal has no anisotropy of second order.", "The remaining notes are on the crystal's structure and ground state.", "The magnetic order is undecided, since the lowest states are too close to rank with confidence. DFT often gives a metal weak moments that the real one lacks, so this one's may not be real."]}, "run_times": {"this_calculation": ["r²SCAN single point with force-theorem magnetic anisotropy, stopped by an error (29 atoms, 5×5×5 k-mesh, spin-polarised): 2.3 min on 16 vCPUs (AMD EPYC)."]}}